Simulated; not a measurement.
{"formula": "KBaCuBr4", "space_group": "P2_1/m", "property": "relaxed structure and formation energy", "method": {"name": "r²SCAN+rVV10", "program": "dft"}, "notes": ["A learned potential took the relaxation's first steps, and DFT finished it. No distortion of lower symmetry was looked for, except any that an order of spins or orbitals brings, so the crystal may be unstable against one.", "The hull is built from a list of measured and predicted phases of these elements, in the same method. Most of those were relaxed by a learned potential and then loosely by DFT, which in a few left the potential's cell as it was.", "In our tests the cohesive energies of 22 transition metals missed by 0.4 eV per atom on average, and a compound carries its elements' errors in proportion.", "A label such as Br1 counts that element's sites, in the structure's order.", "The formation energy is relative to bcc K, bcc Ba, fcc Cu and solid Br₂.", "Our list of phases has no other structure of this formula, so none was compared.", "r²SCAN binds monovalent Cu in halides too weakly against divalent Cu and the metal, by 0.3 to 0.5 eV for each Cu atom in our tests against measurement. So it makes the real CuCl, CuBr and CuI unstable, and halides with less Cu too stable.", "r²SCAN+rVV10 puts Cu's and Ag's filled d levels too high, so such a compound's gap is typically 1 to 2 eV too narrow, and can close."], "structure": {"cell": {"a": 7.044, "b": 7.207, "c": 9.017, "beta": 108.44}, "sites": [["K", "2e", 0.2461, 0.25, 0.4373], ["Ba", "2e", 0.2664, 0.25, 0.9428], ["Cu", "2e", 0.7298, 0.25, 0.8064], ["Br", "2e", 0.9021, 0.25, 0.0869], ["Br", "2e", 0.9099, 0.25, 0.6209], ["Br", "4f", 0.488, 0.507, 0.7499]], "relaxed_in": "r²SCAN+rVV10", "before_relaxation": {"source": "a calculated one from the Alexandria database", "space_group": "P2_1/m", "cell": {"a": 7.249, "b": 7.403, "c": 9.26, "beta": 107.8}, "sites": [["K", "2e", 0.2442, 0.25, 0.4378], ["Ba", "2e", 0.2655, 0.25, 0.9426], ["Cu", "2e", 0.7295, 0.25, 0.8107], ["Br", "2e", 0.909, 0.25, 0.0851], ["Br", "2e", 0.9155, 0.25, 0.6307], ["Br", "4f", 0.4954, 0.5045, 0.7579]]}}, "values": {"formation_energy_eV_per_atom": -1.734, "energy_above_hull_meV_per_atom": 29, "cohesive_energy_eV_per_atom": 3.62, "band_gap_eV": 2.81, "gap_is_direct": false, "least_direct_gap_eV": 2.86, "density_g_per_cm3": 4.28, "volume_Å3_per_atom": 31.02, "magnetic_order": "none", "dimensions_of_bonding": 3, "is_polar": false, "nearest_neighbours_Å": {"Cu–Br": 2.4, "Ba–Br": 3.18, "K–Br": 3.29}, "neighbours": {"K": "8 Br at 3.29 to 3.76 Å [1 more Br at 4.44 Å]", "Ba": "8 Br (6 at 3.18 to 3.27 and 2 at 3.78 Å) and 1 Cu at 3.59 Å [1 more Br at 4.25 Å]", "Cu": "4 Br (1 at 2.40, 1 at 2.43 and 2 at 2.46 Å) [CuBr₄ tetrahedron, angles 98 to 122°]", "Br1": "1 Cu at 2.43 Å, 3 Ba (1 at 3.22 and 2 at 3.78 Å) and 1 K at 3.32 Å", "Br2": "1 Cu at 2.40 Å, 1 Ba at 3.18 Å and 3 K (1 at 3.29 and 2 at 3.76 Å)", "Br3": "1 Cu at 2.46 Å, 2 Ba at 3.26 and 3.27 Å and 2 K at 3.35 and 3.38 Å"}, "shortest_distances_of_other_pairs_Å": {"K–Cu": 3.94}, "lowest_mixture_of_other_formulas": [{"formula": "BaBr2", "space_group": "Pnma", "share_of_atoms": 0.429, "formation_energy_eV_per_atom": -2.556, "structure_is_from": "the Materials Project"}, {"formula": "KBr", "space_group": "Fm-3m", "share_of_atoms": 0.286, "formation_energy_eV_per_atom": -1.979, "structure_is_from": "the Materials Project"}, {"formula": "Cu3Br4", "space_group": "P-43m", "share_of_atoms": 0.25, "formation_energy_eV_per_atom": -0.405, "structure_is_from": "OQMD"}, {"formula": "Cu", "share_of_atoms": 0.036}], "energy_above_that_mixture_meV_per_atom": 29}, "notes_on_the_results": {"notes": ["Through its 8 Br, Ba shares edges with 4 Ba and 4 Cu, and corners with 2 Ba. Through its 4 Br, Cu shares edges with 4 Ba. That count leaves out K.", "No moments survive from a start with parallel spins.", "The band gap is indirect, from the zone-boundary point k = (0.5, 0, 0) to Γ. The least direct gap lies at Γ. Here k is in the reciprocal axes of the conventional cell."], "on_the_method": {"known_error": "On compounds with a large volume per atom in our tests, it missed measured formation enthalpies by 0.06 eV per atom and volumes by 1.7% on average. Its competing phases and elements may have used any of our builds. Put on one zero, their energies agreed within 0.13 meV per atom in nine of ten, but about one magnetic run in fifty ended in another state."}}, "run_times": {"relaxation_and_ground_state": ["The learned potential PET-MAD, first guess at the structure, which DFT may not use (14 atoms): 10 s on 4 vCPUs (AMD EPYC).", "r²SCAN+rVV10 single point (14 atoms, 24 k-points, spin-polarised): 17 s on 4 vCPUs (Intel Xeon).", "r²SCAN+rVV10 single point (14 atoms, 100 k-points): 8 s on 16 vCPUs (Intel Xeon).", "r²SCAN+rVV10 relaxation (14 atoms, 24 k-points, 6 steps): 9 s on 16 vCPUs (Intel Xeon).", "r²SCAN+rVV10 single point with band energies, 2 runs (14 atoms, 24 k-points): 7 s (bands at 20 k-points) and 9 s (bands at 74 k-points) on 16 vCPUs (Intel Xeon).", "Together these used 11 vCPU-minutes."]}}